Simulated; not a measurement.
{"material": "amorphous Ga₀.₉La₀.₁O₁.₀₉N₀.₂₇ on 4H-SiC", "family": "amorphous insulators on GaN and silicon carbide", "design": {"channel": "4H-SiC", "host": "Ga", "guest": "La", "share": 0.1, "nitrogen": 0.2}, "what": "one periodic stack of amorphous Ga₀.₉La₀.₁O₁.₀₉N₀.₂₇ and 4H-SiC(0001), with two interfaces", "formula": "Ga45La5C120H24N16O63Si120", "method": "Quenched from the melt with the learned potential PET-MAD, and partly relaxed in r²SCAN with the channel's inner planes held. The barriers use this stack's line-up, HSE06 edges for the channel, and dielectric-dependent PBE0 edges for the vibrating glass. The channel is two mirrored halves, whose backs are capped with hydrogen and face each other across a gap.", "check_against_measurements": {"summary": "Barriers for holes were compared with 18 photoemission values from three groups, mostly of simple oxides on GaN. A change of insulator within one group's values was 0.63 eV off, against 1.03 eV for predicting no change, but among the metal oxides alone it was hardly better than predicting no change. Barriers for electrons failed the same check (1.6 eV off, no better than no change), and oxynitrides, the interface's own dipole and the other properties are unchecked.", "properties": {"barrier for holes": {"bar": "missed, with an error in a change of 0.63 eV, where 0.5 was allowed and predicting no change gives 1.03", "least_change_taken_as_resolved": "0.65 eV"}}, "failed": {"barrier for electrons": "an error in a change of 1.63 eV, against a bar of 0.50 and 1.60 for predicting no change"}}, "known_limit": "Against 12 measured cases on GaN and SiC, ten of this method's conduction edges were within about 0.8 eV, as often high as low. MgO's was about 3 eV too low, and that of an oxide of Al and Ti 1.5 eV too high. So a change in the barrier for electrons between insulators was no better than predicting none.", "caveats": ["By our own rule, a cell is partly crystallised if its cations' strongest Bragg peak is over half a perfect crystal's. Glassy ones have 0.15 to 0.4 of it, and some lie between.", "The hybrid's gaps of these glasses can miss those of real films by about 2 eV either way. Silica's is 9.9 eV against a measured 8.9 (Afanas'ev and Stesmans, 2000), and MgO's barriers on GaN are 2.3 eV for holes and 0.1 for electrons, against a measured 1.2 and 2.8 (Supardan and colleagues, 2019)."], "quench_ps": 14.4, "partly_crystallised": false, "strongest_bragg_peak_of_the_cations": 0.266, "barriers_ev": {"electrons": -0.881, "holes": 1.767}, "r2scan_gap_at_one_k_point_ev": 1.471, "largest_force_left_ev_angstrom": 0.124, "structure_from_learned_potential": {"lattice_angstrom": [[9.228, 5.328, 0.0], [-9.228, 5.328, 0.0], [0.0, 0.0, 47.119]], "sites_fractional": [["Si", 0.995, 0.4994, 0.5822], ["Si", 0.1601, 0.8312, 0.5805], ["Si", 0.9965, 0.0021, 0.5814], ["Si", 0.1554, 0.3285, 0.5837], ["Si", 0.3295, 0.6649, 0.5807], ["Si", 0.3268, 0.164, 0.5831], ["Si", 0.4903, 0.4973, 0.582], ["Si", 0.6603, 0.8344, 0.5814], ["Si", 0.4957, 0.9999, 0.5794], ["Si", 0.6617, 0.3354, 0.583], ["Si", 0.8214, 0.6713, 0.5846], ["Si", 0.8286, 0.165, 0.5809], ["C", 0.1628, 0.6647, 0.5681], ["C", 0.3282, 0.9988, 0.5678], ["C", 0.1627, 0.1675, 0.5685], ["C", 0.3244, 0.4962, 0.5691], ["C", 0.4942, 0.8324, 0.5674], ["C", 0.4943, 0.3328, 0.569], ["C", 0.6572, 0.6652, 0.5688], ["C", 0.8298, 0.9997, 0.568], ["C", 0.6635, 0.1679, 0.5682], ["C", 0.8293, 0.5043, 0.57], ["C", 0.9934, 0.8331, 0.5688], ["C", 0.9941, 0.3329, 0.5685], ["Si", 0.1659, 0.6662, 0.5281], ["Si", 0.3323, 0.0001, 0.528], ["Si", 0.1663, 0.1671, 0.5286], ["Si", 0.3315, 0.4988, 0.5285], ["Si", 0.4989, 0.8329, 0.5277], ["Si", 0.4991, 0.3333, 0.5288], ["Si", 0.6654, 0.666, 0.5286], ["Si", 0.8331, 1.0, 0.5281], ["Si", 0.6664, 0.1674, 0.5281], ["Si", 0.8326, 0.5013, 0.5292], ["Si", 0.9985, 0.8331, 0.5286], ["Si", 0.9992, 0.3333, 0.5284], ["C", 0.1667, 0.5, 0.5149], ["C", 0.3333, 0.8333, 0.5149], ["C", 0.1667, 1.0, 0.5149], ["C", 0.3333, 0.3333, 0.5149], ["C", 0.5, 0.6667, 0.5149], ["C", 0.5, 0.1667, 0.5149], ["C", 0.6667, 0.5, 0.5149], ["C", 0.8333, 0.8333, 0.5149], ["C", 0.6667, 1.0, 0.5149], ["C", 0.8333, 0.3333, 0.5149], ["C", 0.0, 0.6667, 0.5149], ["C", 0.0, 0.1667, 0.5149], ["Si", 0.1667, 0.5, 0.4747], ["Si", 0.3333, 0.8333, 0.4747], ["Si", 0.1667, 1.0, 0.4747], ["Si", 0.3333, 0.3333, 0.4747], ["Si", 0.5, 0.6667, 0.4747], ["Si", 0.5, 0.1667, 0.4747], ["Si", 0.6667, 0.5, 0.4747], ["Si", 0.8333, 0.8333, 0.4747], ["Si", 0.6667, 1.0, 0.4747], ["Si", 0.8333, 0.3333, 0.4747], ["Si", 0.0, 0.6667, 0.4747], ["Si", 0.0, 0.1667, 0.4747], ["C", 0.1667, 0.6667, 0.4613], ["C", 0.3333, 0.0, 0.4613], ["C", 0.1667, 0.1667, 0.4613], ["C", 0.3333, 0.5, 0.4613], ["C", 0.5, 0.8333, 0.4613], ["C", 0.5, 0.3333, 0.4613], ["C", 0.6667, 0.6667, 0.4613], ["C", 0.8333, 0.0, 0.4613], ["C", 0.6667, 0.1667, 0.4613], ["C", 0.8333, 0.5, 0.4613], ["C", 0.0, 0.8333, 0.4613], ["C", 0.0, 0.3333, 0.4613], ["Si", 0.1667, 0.6667, 0.4213], ["Si", 0.3333, 0.0, 0.4213], ["Si", 0.1667, 0.1667, 0.4213], ["Si", 0.3333, 0.5, 0.4213], ["Si", 0.5, 0.8333, 0.4213], ["Si", 0.5, 0.3333, 0.4213], ["Si", 0.6667, 0.6667, 0.4213], ["Si", 0.8333, 0.0, 0.4213], ["Si", 0.6667, 0.1667, 0.4213], ["Si", 0.8333, 0.5, 0.4213], ["Si", 0.0, 0.8333, 0.4213], ["Si", 0.0, 0.3333, 0.4213], ["C", 1.0, 0.5, 0.408], ["C", 0.1667, 0.8333, 0.408], ["C", 0.0, 0.0, 0.408], ["C", 0.1667, 0.3333, 0.408], ["C", 0.3333, 0.6667, 0.408], ["C", 0.3333, 0.1667, 0.408], ["C", 0.5, 0.5, 0.408], ["C", 0.6667, 0.8333, 0.408], ["C", 0.5, 1.0, 0.408], ["C", 0.6667, 0.3333, 0.408], ["C", 0.8333, 0.6667, 0.408], ["C", 0.8333, 0.1667, 0.408], ["Si", 1.0, 0.5, 0.3678], ["Si", 0.1667, 0.8333, 0.3678], ["Si", 0.0, 0.0, 0.3678], ["Si", 0.1667, 0.3333, 0.3678], ["Si", 0.3333, 0.6667, 0.3678], ["Si", 0.3333, 0.1667, 0.3678], ["Si", 0.5, 0.5, 0.3678], ["Si", 0.6667, 0.8333, 0.3678], ["Si", 0.5, 1.0, 0.3678], ["Si", 0.6667, 0.3333, 0.3678], ["Si", 0.8333, 0.6667, 0.3678], ["Si", 0.8333, 0.1667, 0.3678], ["C", 0.1667, 0.6667, 0.3545], ["C", 0.3333, 0.0, 0.3545], ["C", 0.1667, 0.1667, 0.3545], ["C", 0.3333, 0.5, 0.3545], ["C", 0.5, 0.8333, 0.3545], ["C", 0.5, 0.3333, 0.3545], ["C", 0.6667, 0.6667, 0.3545], ["C", 0.8333, 0.0, 0.3545], ["C", 0.6667, 0.1667, 0.3545], ["C", 0.8333, 0.5, 0.3545], ["C", 0.0, 0.8333, 0.3545], ["C", 0.0, 0.3333, 0.3545], ["H", 0.1667, 0.6667, 0.3318], ["H", 0.3333, 0.0, 0.3318], ["H", 0.1667, 0.1667, 0.3318], ["H", 0.3333, 0.5, 0.3318], ["H", 0.5, 0.8333, 0.3318], ["H", 0.5, 0.3333, 0.3318], ["H", 0.6667, 0.6667, 0.3318], ["H", 0.8333, 0.0, 0.3318], ["H", 0.6667, 0.1667, 0.3318], ["H", 0.8333, 0.5, 0.3318], ["H", 0.0, 0.8333, 0.3318], ["H", 0.0, 0.3333, 0.3318], ["Si", 0.0036, 0.5041, 0.0001], ["Si", 0.1717, 0.8369, 0.9991], ["Si", 0.0035, 0.0039, 0.9995], ["Si", 0.1703, 0.3372, 0.0008], ["Si", 0.3337, 0.6655, 1.0], ["Si", 0.3358, 0.1729, 0.0013], ["Si", 0.5046, 0.4996, 0.0001], ["Si", 0.6717, 0.8373, 0.0005], ["Si", 0.5038, 0.0033, 0.0006], ["Si", 0.6724, 0.3354, 0.9992], ["Si", 0.8355, 0.6685, 0.9995], ["Si", 0.8384, 0.1694, 0.9998], ["C", 0.1696, 0.67, 0.013], ["C", 0.3354, 0.0029, 0.0136], ["C", 0.1665, 0.1691, 0.0135], ["C", 0.3371, 0.5005, 0.0138], ["C", 0.5024, 0.8334, 0.0131], ["C", 0.5054, 0.3359, 0.0135], ["C", 0.6699, 0.6694, 0.0133], ["C", 0.8374, 0.0027, 0.0133], ["C", 0.6727, 0.1692, 0.0134], ["C", 0.8374, 0.504, 0.0132], ["C", 0.0036, 0.8366, 0.0121], ["C", 0.0025, 0.3364, 0.0132], ["Si", 0.1672, 0.6676, 0.0533], ["Si", 0.3335, 0.0002, 0.0534], ["Si", 0.1662, 0.1669, 0.0536], ["Si", 0.3341, 0.5, 0.0535], ["Si", 0.5004, 0.833, 0.0533], ["Si", 0.5012, 0.3339, 0.0534], ["Si", 0.6671, 0.6671, 0.0533], ["Si", 0.8338, 0.0003, 0.0535], ["Si", 0.668, 0.1673, 0.0533], ["Si", 0.8339, 0.5007, 0.0532], ["Si", 0.0007, 0.834, 0.0529], ["Si", 1.0, 0.3338, 0.0534], ["C", 0.1667, 0.5, 0.0667], ["C", 0.3333, 0.8333, 0.0667], ["C", 0.1667, 1.0, 0.0667], ["C", 0.3333, 0.3333, 0.0667], ["C", 0.5, 0.6667, 0.0667], ["C", 0.5, 0.1667, 0.0667], ["C", 0.6667, 0.5, 0.0667], ["C", 0.8333, 0.8333, 0.0667], ["C", 0.6667, 1.0, 0.0667], ["C", 0.8333, 0.3333, 0.0667], ["C", 0.0, 0.6667, 0.0667], ["C", 0.0, 0.1667, 0.0667], ["Si", 0.1667, 0.5, 0.1069], ["Si", 0.3333, 0.8333, 0.1069], ["Si", 0.1667, 1.0, 0.1069], ["Si", 0.3333, 0.3333, 0.1069], ["Si", 0.5, 0.6667, 0.1069], ["Si", 0.5, 0.1667, 0.1069], ["Si", 0.6667, 0.5, 0.1069], ["Si", 0.8333, 0.8333, 0.1069], ["Si", 0.6667, 1.0, 0.1069], ["Si", 0.8333, 0.3333, 0.1069], ["Si", 0.0, 0.6667, 0.1069], ["Si", 0.0, 0.1667, 0.1069], ["C", 0.1667, 0.6667, 0.1203], ["C", 0.3333, 0.0, 0.1203], ["C", 0.1667, 0.1667, 0.1203], ["C", 0.3333, 0.5, 0.1203], ["C", 0.5, 0.8333, 0.1203], ["C", 0.5, 0.3333, 0.1203], ["C", 0.6667, 0.6667, 0.1203], ["C", 0.8333, 0.0, 0.1203], ["C", 0.6667, 0.1667, 0.1203], ["C", 0.8333, 0.5, 0.1203], ["C", 0.0, 0.8333, 0.1203], ["C", 0.0, 0.3333, 0.1203], ["Si", 0.1667, 0.6667, 0.1603], ["Si", 0.3333, 0.0, 0.1603], ["Si", 0.1667, 0.1667, 0.1603], ["Si", 0.3333, 0.5, 0.1603], ["Si", 0.5, 0.8333, 0.1603], ["Si", 0.5, 0.3333, 0.1603], ["Si", 0.6667, 0.6667, 0.1603], ["Si", 0.8333, 0.0, 0.1603], ["Si", 0.6667, 0.1667, 0.1603], ["Si", 0.8333, 0.5, 0.1603], ["Si", 0.0, 0.8333, 0.1603], ["Si", 0.0, 0.3333, 0.1603], ["C", 1.0, 0.5, 0.1736], ["C", 0.1667, 0.8333, 0.1736], ["C", 0.0, 0.0, 0.1736], ["C", 0.1667, 0.3333, 0.1736], ["C", 0.3333, 0.6667, 0.1736], ["C", 0.3333, 0.1667, 0.1736], ["C", 0.5, 0.5, 0.1736], ["C", 0.6667, 0.8333, 0.1736], ["C", 0.5, 1.0, 0.1736], ["C", 0.6667, 0.3333, 0.1736], ["C", 0.8333, 0.6667, 0.1736], ["C", 0.8333, 0.1667, 0.1736], ["Si", 1.0, 0.5, 0.2137], ["Si", 0.1667, 0.8333, 0.2137], ["Si", 0.0, 0.0, 0.2137], ["Si", 0.1667, 0.3333, 0.2137], ["Si", 0.3333, 0.6667, 0.2137], ["Si", 0.3333, 0.1667, 0.2137], ["Si", 0.5, 0.5, 0.2137], ["Si", 0.6667, 0.8333, 0.2137], ["Si", 0.5, 1.0, 0.2137], ["Si", 0.6667, 0.3333, 0.2137], ["Si", 0.8333, 0.6667, 0.2137], ["Si", 0.8333, 0.1667, 0.2137], ["C", 0.1667, 0.6667, 0.2271], ["C", 0.3333, 0.0, 0.2271], ["C", 0.1667, 0.1667, 0.2271], ["C", 0.3333, 0.5, 0.2271], ["C", 0.5, 0.8333, 0.2271], ["C", 0.5, 0.3333, 0.2271], ["C", 0.6667, 0.6667, 0.2271], ["C", 0.8333, 0.0, 0.2271], ["C", 0.6667, 0.1667, 0.2271], ["C", 0.8333, 0.5, 0.2271], ["C", 0.0, 0.8333, 0.2271], ["C", 0.0, 0.3333, 0.2271], ["H", 0.1667, 0.6667, 0.2498], ["H", 0.3333, 0.0, 0.2498], ["H", 0.1667, 0.1667, 0.2498], ["H", 0.3333, 0.5, 0.2498], ["H", 0.5, 0.8333, 0.2498], ["H", 0.5, 0.3333, 0.2498], ["H", 0.6667, 0.6667, 0.2498], ["H", 0.8333, 0.0, 0.2498], ["H", 0.6667, 0.1667, 0.2498], ["H", 0.8333, 0.5, 0.2498], ["H", 0.0, 0.8333, 0.2498], ["H", 0.0, 0.3333, 0.2498], ["Ga", 0.5024, 0.6664, 0.9546], ["Ga", 0.1728, 0.806, 0.9233], ["N", 0.0257, 0.996, 0.7297], ["O", 0.5673, 0.6766, 0.6637], ["O", 0.982, 0.7311, 0.9146], ["N", 0.1479, 0.1762, 0.6776], ["O", 0.6195, 0.745, 0.8158], ["O", 0.9941, 0.6248, 0.8142], ["O", 0.8455, 0.1576, 0.964], ["O", 0.9128, 0.9925, 0.8218], ["Ga", 0.0719, 0.2907, 0.8842], ["Ga", 0.005, 0.1904, 0.8256], ["O", 0.3691, 0.2423, 0.8702], ["Ga", 0.9067, 0.547, 0.8475], ["La", 0.4743, 0.5945, 0.709], ["O", 0.348, 0.9586, 0.8143], ["Ga", 0.5202, 0.0967, 0.9038], ["N", 0.3298, 0.6499, 0.9637], ["N", 0.6498, 0.3239, 0.6191], ["O", 0.5498, 0.503, 0.8601], ["O", 0.5334, 0.0985, 0.8644], ["Ga", 0.9248, 0.8107, 0.885], ["O", 0.9943, 0.0068, 0.9634], ["O", 0.166, 0.6046, 0.7669], ["O", 0.7379, 0.1086, 0.726], ["O", 0.409, 0.0864, 0.7055], ["O", 0.1956, 0.7723, 0.7165], ["Ga", 0.4484, 0.003, 0.7803], ["O", 0.0029, 0.0152, 0.6168], ["O", 0.4266, 0.5418, 0.759], ["N", 0.9533, 0.2798, 0.6703], ["Ga", 0.8726, 0.8265, 0.7461], ["O", 0.9986, 0.5897, 0.6668], ["O", 0.0226, 0.2686, 0.7896], ["Ga", 0.1219, 0.3262, 0.6925], ["O", 0.8375, 0.6746, 0.9645], ["O", 0.814, 0.8509, 0.9081], ["Ga", 0.0195, 0.1368, 0.7588], ["O", 0.1309, 0.322, 0.6182], ["N", 0.9521, 0.732, 0.7655], ["O", 0.6791, 0.5127, 0.8006], ["O", 0.8233, 0.9761, 0.7684], ["Ga", 0.8548, 0.5551, 0.7852], ["O", 0.4925, 0.8291, 0.7175], ["O", 0.7029, 0.367, 0.7188], ["O", 0.0679, 0.3063, 0.7345], ["O", 0.6582, 0.0497, 0.9106], ["Ga", 0.0278, 0.1877, 0.9429], ["N", 0.6762, 0.8406, 0.9621], ["O", 0.6522, 0.0299, 0.8262], ["Ga", 0.3244, 0.2146, 0.6919], ["O", 0.6899, 0.3455, 0.9654], ["O", 0.4996, 0.9957, 0.6151], ["O", 0.163, 0.3374, 0.9656], ["Ga", 0.4838, 0.3221, 0.635], ["O", 0.8426, 0.687, 0.8531], ["La", 0.087, 0.9072, 0.8154], ["Ga", 0.9981, 0.9884, 0.6889], ["N", 0.8378, 0.9782, 0.6675], ["Ga", 0.5696, 0.3457, 0.8707], ["Ga", 0.3385, 0.3913, 0.8531], ["Ga", 0.3947, 0.5676, 0.6439], ["O", 0.1012, 0.158, 0.9082], ["O", 0.0261, 0.348, 0.9203], ["Ga", 0.732, 0.9344, 0.805], ["O", 0.0004, 0.5106, 0.6172], ["O", 0.6351, 0.1328, 0.6701], ["O", 0.3516, 0.7455, 0.8509], ["Ga", 0.6679, 0.6185, 0.8312], ["Ga", 0.0398, 0.411, 0.7632], ["N", 0.495, 0.3517, 0.6744], ["Ga", 0.22, 0.0929, 0.8902], ["Ga", 0.4552, 0.9349, 0.8418], ["O", 0.3372, 0.6713, 0.6168], ["N", 0.8151, 0.6892, 0.6209], ["O", 0.3277, 0.1767, 0.9671], ["La", 0.834, 0.4653, 0.9296], ["O", 0.0193, 0.5426, 0.8748], ["N", 0.3141, 0.0059, 0.9128], ["Ga", 0.1245, 0.7664, 0.6816], ["Ga", 0.7877, 0.1122, 0.6856], ["O", 0.6159, 0.3028, 0.9054], ["O", 0.7306, 0.3668, 0.8489], ["Ga", 0.7109, 0.2537, 0.7455], ["Ga", 0.2178, 0.0616, 0.7441], ["Ga", 0.8434, 0.8297, 0.945], ["O", 0.2708, 0.9351, 0.7611], ["N", 0.1608, 0.8278, 0.6172], ["Ga", 0.9841, 0.1574, 0.6414], ["O", 0.252, 0.4672, 0.8786], ["N", 0.5065, 0.01, 0.9649], ["Ga", 0.124, 0.7416, 0.7523], ["O", 0.1658, 0.114, 0.7801], ["O", 0.2204, 0.6665, 0.9148], ["Ga", 0.2165, 0.6209, 0.8763], ["O", 0.5439, 0.8974, 0.7757], ["O", 0.6978, 0.771, 0.7304], ["N", 0.2474, 0.5107, 0.6726], ["O", 0.469, 0.483, 0.6175], ["Ga", 0.6632, 0.1677, 0.6315], ["O", 0.0134, 0.5103, 0.9651], ["O", 0.8219, 0.1593, 0.6163], ["O", 0.6514, 0.8413, 0.6151], ["Ga", 0.9701, 0.677, 0.6345], ["Ga", 0.6623, 0.0088, 0.9473], ["Ga", 0.0627, 0.4649, 0.6523], ["Ga", 0.3347, 0.8385, 0.6305], ["Ga", 0.7409, 0.7983, 0.6436], ["O", 0.5579, 0.1908, 0.7707], ["Ga", 0.7277, 0.1889, 0.8512], ["O", 0.3194, 0.832, 0.6682], ["O", 0.3312, 0.2518, 0.7317], ["La", 0.3749, 0.6457, 0.7956], ["Ga", 0.3929, 0.9086, 0.7036], ["Ga", 0.1608, 0.9992, 0.6353], ["La", 0.4393, 0.3535, 0.7773], ["Ga", 0.5896, 0.2608, 0.6902], ["O", 0.3627, 0.4431, 0.8154], ["O", 0.8601, 0.3948, 0.7685], ["N", 0.056, 0.8788, 0.6666], ["O", 0.5139, 0.5099, 0.9652], ["Ga", 0.6539, 0.9175, 0.7417], ["O", 0.145, 0.2299, 0.8512], ["O", 0.0975, 0.938, 0.8671], ["N", 0.3223, 0.1576, 0.6192], ["Ga", 0.1659, 0.5124, 0.9432], ["O", 0.1867, 0.8542, 0.9637], ["O", 0.9146, 0.2366, 0.8565], ["Ga", 0.3611, 0.042, 0.9522]]}, "structure_after_r2scan": {"lattice_angstrom": [[9.228, 5.328, 0.0], [-9.228, 5.328, 0.0], [0.0, 0.0, 47.119]], "sites_fractional": [["Si", 0.9971, 0.4982, 0.5821], ["Si", 0.1621, 0.8301, 0.5802], ["Si", 0.9984, 0.0007, 0.5809], ["Si", 0.1565, 0.3271, 0.5832], ["Si", 0.3312, 0.6635, 0.5804], ["Si", 0.329, 0.1634, 0.5831], ["Si", 0.4923, 0.4961, 0.5818], ["Si", 0.6619, 0.833, 0.5813], ["Si", 0.4972, 0.9988, 0.5793], ["Si", 0.6636, 0.3342, 0.583], ["Si", 0.824, 0.6692, 0.5843], ["Si", 0.83, 0.1638, 0.5804], ["C", 0.1644, 0.6636, 0.568], ["C", 0.3299, 0.9983, 0.5678], ["C", 0.1645, 0.1665, 0.5684], ["C", 0.3261, 0.4951, 0.5691], ["C", 0.4959, 0.8315, 0.5674], ["C", 0.4964, 0.3321, 0.569], ["C", 0.6591, 0.6641, 0.5688], ["C", 0.8312, 0.9985, 0.568], ["C", 0.6646, 0.1668, 0.5682], ["C", 0.8311, 0.5026, 0.5699], ["C", 0.9951, 0.832, 0.5686], ["C", 0.9952, 0.3317, 0.5683], ["Si", 0.1662, 0.6659, 0.5281], ["Si", 0.3325, 1.0, 0.528], ["Si", 0.1666, 0.167, 0.5285], ["Si", 0.3317, 0.4985, 0.5285], ["Si", 0.4992, 0.8327, 0.5277], ["Si", 0.4994, 0.3331, 0.5287], ["Si", 0.6656, 0.6658, 0.5286], ["Si", 0.8333, 0.9997, 0.528], ["Si", 0.6666, 0.1672, 0.528], ["Si", 0.8329, 0.5009, 0.5291], ["Si", 0.9988, 0.8329, 0.5284], ["Si", 0.9993, 0.3331, 0.5283], ["C", 0.1667, 0.5, 0.5149], ["C", 0.3333, 0.8333, 0.5149], ["C", 0.1667, 1.0, 0.5149], ["C", 0.3333, 0.3333, 0.5149], ["C", 0.5, 0.6667, 0.5149], ["C", 0.5, 0.1667, 0.5149], ["C", 0.6667, 0.5, 0.5149], ["C", 0.8333, 0.8333, 0.5149], ["C", 0.6667, 1.0, 0.5149], ["C", 0.8333, 0.3333, 0.5149], ["C", 0.0, 0.6667, 0.5149], ["C", 0.0, 0.1667, 0.5149], ["Si", 0.1667, 0.5, 0.4747], ["Si", 0.3333, 0.8333, 0.4747], ["Si", 0.1667, 1.0, 0.4747], ["Si", 0.3333, 0.3333, 0.4747], ["Si", 0.5, 0.6667, 0.4747], ["Si", 0.5, 0.1667, 0.4747], ["Si", 0.6667, 0.5, 0.4747], ["Si", 0.8333, 0.8333, 0.4747], ["Si", 0.6667, 1.0, 0.4747], ["Si", 0.8333, 0.3333, 0.4747], ["Si", 0.0, 0.6667, 0.4747], ["Si", 0.0, 0.1667, 0.4747], ["C", 0.1667, 0.6667, 0.4613], ["C", 0.3333, 0.0, 0.4613], ["C", 0.1667, 0.1667, 0.4613], ["C", 0.3333, 0.5, 0.4613], ["C", 0.5, 0.8333, 0.4613], ["C", 0.5, 0.3333, 0.4613], ["C", 0.6667, 0.6667, 0.4613], ["C", 0.8333, 0.0, 0.4613], ["C", 0.6667, 0.1667, 0.4613], ["C", 0.8333, 0.5, 0.4613], ["C", 0.0, 0.8333, 0.4613], ["C", 0.0, 0.3333, 0.4613], ["Si", 0.1667, 0.6667, 0.4213], ["Si", 0.3333, 0.0, 0.4213], ["Si", 0.1667, 0.1667, 0.4213], ["Si", 0.3333, 0.5, 0.4213], ["Si", 0.5, 0.8333, 0.4213], ["Si", 0.5, 0.3333, 0.4213], ["Si", 0.6667, 0.6667, 0.4213], ["Si", 0.8333, 0.0, 0.4213], ["Si", 0.6667, 0.1667, 0.4213], ["Si", 0.8333, 0.5, 0.4213], ["Si", 0.0, 0.8333, 0.4213], ["Si", 0.0, 0.3333, 0.4213], ["C", 1.0, 0.5, 0.408], ["C", 0.1667, 0.8333, 0.408], ["C", 0.0, 0.0, 0.408], ["C", 0.1667, 0.3333, 0.408], ["C", 0.3333, 0.6667, 0.408], ["C", 0.3333, 0.1667, 0.408], ["C", 0.5, 0.5, 0.408], ["C", 0.6667, 0.8333, 0.408], ["C", 0.5, 1.0, 0.408], ["C", 0.6667, 0.3333, 0.408], ["C", 0.8333, 0.6667, 0.408], ["C", 0.8333, 0.1667, 0.408], ["Si", 1.0, 0.5, 0.3678], ["Si", 0.1667, 0.8333, 0.3678], ["Si", 0.0, 0.0, 0.3678], ["Si", 0.1667, 0.3333, 0.3678], ["Si", 0.3333, 0.6667, 0.3678], ["Si", 0.3333, 0.1667, 0.3678], ["Si", 0.5, 0.5, 0.3678], ["Si", 0.6667, 0.8333, 0.3678], ["Si", 0.5, 1.0, 0.3678], ["Si", 0.6667, 0.3333, 0.3678], ["Si", 0.8333, 0.6667, 0.3678], ["Si", 0.8333, 0.1667, 0.3678], ["C", 0.1667, 0.6667, 0.3545], ["C", 0.3333, 0.0, 0.3545], ["C", 0.1667, 0.1667, 0.3545], ["C", 0.3333, 0.5, 0.3545], ["C", 0.5, 0.8333, 0.3545], ["C", 0.5, 0.3333, 0.3545], ["C", 0.6667, 0.6667, 0.3545], ["C", 0.8333, 0.0, 0.3545], ["C", 0.6667, 0.1667, 0.3545], ["C", 0.8333, 0.5, 0.3545], ["C", 0.0, 0.8333, 0.3545], ["C", 0.0, 0.3333, 0.3545], ["H", 0.1667, 0.6667, 0.3318], ["H", 0.3333, 0.0, 0.3318], ["H", 0.1667, 0.1667, 0.3318], ["H", 0.3333, 0.5, 0.3318], ["H", 0.5, 0.8333, 0.3318], ["H", 0.5, 0.3333, 0.3318], ["H", 0.6667, 0.6667, 0.3318], ["H", 0.8333, 0.0, 0.3318], ["H", 0.6667, 0.1667, 0.3318], ["H", 0.8333, 0.5, 0.3318], ["H", 0.0, 0.8333, 0.3318], ["H", 0.0, 0.3333, 0.3318], ["Si", 0.0037, 0.5013, 0.9997], ["Si", 0.1719, 0.8347, 0.9986], ["Si", 0.0034, 0.0023, 0.9996], ["Si", 0.171, 0.3353, 0.001], ["Si", 0.3335, 0.6638, 0.9999], ["Si", 0.335, 0.1703, 0.0008], ["Si", 0.5041, 0.498, 0.9999], ["Si", 0.6714, 0.8346, 0.0008], ["Si", 0.5042, 0.0018, 0.0006], ["Si", 0.6699, 0.3326, 1.0], ["Si", 0.8359, 0.6668, 0.9995], ["Si", 0.8389, 0.168, 0.9998], ["C", 0.1688, 0.668, 0.0127], ["C", 0.3352, 0.0011, 0.0133], ["C", 0.167, 0.1673, 0.0135], ["C", 0.3371, 0.4993, 0.0138], ["C", 0.5025, 0.8322, 0.0131], ["C", 0.5034, 0.3336, 0.0135], ["C", 0.6703, 0.6673, 0.0133], ["C", 0.8374, 0.0009, 0.0133], ["C", 0.6725, 0.1676, 0.0136], ["C", 0.8373, 0.5019, 0.0128], ["C", 0.004, 0.8351, 0.0118], ["C", 0.0031, 0.3349, 0.0131], ["Si", 0.1671, 0.6672, 0.0532], ["Si", 0.3334, 0.9999, 0.0533], ["Si", 0.1663, 0.1665, 0.0536], ["Si", 0.334, 0.4997, 0.0535], ["Si", 0.5003, 0.8327, 0.0533], ["Si", 0.5006, 0.3335, 0.0534], ["Si", 0.6671, 0.6666, 0.0534], ["Si", 0.8337, 0.0, 0.0535], ["Si", 0.668, 0.1669, 0.0534], ["Si", 0.8341, 0.5005, 0.0531], ["Si", 0.0009, 0.8338, 0.0529], ["Si", 0.9999, 0.3335, 0.0534], ["C", 0.1667, 0.5, 0.0667], ["C", 0.3333, 0.8333, 0.0667], ["C", 0.1667, 1.0, 0.0667], ["C", 0.3333, 0.3333, 0.0667], ["C", 0.5, 0.6667, 0.0667], ["C", 0.5, 0.1667, 0.0667], ["C", 0.6667, 0.5, 0.0667], ["C", 0.8333, 0.8333, 0.0667], ["C", 0.6667, 1.0, 0.0667], ["C", 0.8333, 0.3333, 0.0667], ["C", 0.0, 0.6667, 0.0667], ["C", 0.0, 0.1667, 0.0667], ["Si", 0.1667, 0.5, 0.1069], ["Si", 0.3333, 0.8333, 0.1069], ["Si", 0.1667, 1.0, 0.1069], ["Si", 0.3333, 0.3333, 0.1069], ["Si", 0.5, 0.6667, 0.1069], ["Si", 0.5, 0.1667, 0.1069], ["Si", 0.6667, 0.5, 0.1069], ["Si", 0.8333, 0.8333, 0.1069], ["Si", 0.6667, 1.0, 0.1069], ["Si", 0.8333, 0.3333, 0.1069], ["Si", 0.0, 0.6667, 0.1069], ["Si", 0.0, 0.1667, 0.1069], ["C", 0.1667, 0.6667, 0.1203], ["C", 0.3333, 0.0, 0.1203], ["C", 0.1667, 0.1667, 0.1203], ["C", 0.3333, 0.5, 0.1203], ["C", 0.5, 0.8333, 0.1203], ["C", 0.5, 0.3333, 0.1203], ["C", 0.6667, 0.6667, 0.1203], ["C", 0.8333, 0.0, 0.1203], ["C", 0.6667, 0.1667, 0.1203], ["C", 0.8333, 0.5, 0.1203], ["C", 0.0, 0.8333, 0.1203], ["C", 0.0, 0.3333, 0.1203], ["Si", 0.1667, 0.6667, 0.1603], ["Si", 0.3333, 0.0, 0.1603], ["Si", 0.1667, 0.1667, 0.1603], ["Si", 0.3333, 0.5, 0.1603], ["Si", 0.5, 0.8333, 0.1603], ["Si", 0.5, 0.3333, 0.1603], ["Si", 0.6667, 0.6667, 0.1603], ["Si", 0.8333, 0.0, 0.1603], ["Si", 0.6667, 0.1667, 0.1603], ["Si", 0.8333, 0.5, 0.1603], ["Si", 0.0, 0.8333, 0.1603], ["Si", 0.0, 0.3333, 0.1603], ["C", 1.0, 0.5, 0.1736], ["C", 0.1667, 0.8333, 0.1736], ["C", 0.0, 0.0, 0.1736], ["C", 0.1667, 0.3333, 0.1736], ["C", 0.3333, 0.6667, 0.1736], ["C", 0.3333, 0.1667, 0.1736], ["C", 0.5, 0.5, 0.1736], ["C", 0.6667, 0.8333, 0.1736], ["C", 0.5, 1.0, 0.1736], ["C", 0.6667, 0.3333, 0.1736], ["C", 0.8333, 0.6667, 0.1736], ["C", 0.8333, 0.1667, 0.1736], ["Si", 1.0, 0.5, 0.2137], ["Si", 0.1667, 0.8333, 0.2137], ["Si", 0.0, 0.0, 0.2137], ["Si", 0.1667, 0.3333, 0.2137], ["Si", 0.3333, 0.6667, 0.2137], ["Si", 0.3333, 0.1667, 0.2137], ["Si", 0.5, 0.5, 0.2137], ["Si", 0.6667, 0.8333, 0.2137], ["Si", 0.5, 1.0, 0.2137], ["Si", 0.6667, 0.3333, 0.2137], ["Si", 0.8333, 0.6667, 0.2137], ["Si", 0.8333, 0.1667, 0.2137], ["C", 0.1667, 0.6667, 0.2271], ["C", 0.3333, 0.0, 0.2271], ["C", 0.1667, 0.1667, 0.2271], ["C", 0.3333, 0.5, 0.2271], ["C", 0.5, 0.8333, 0.2271], ["C", 0.5, 0.3333, 0.2271], ["C", 0.6667, 0.6667, 0.2271], ["C", 0.8333, 0.0, 0.2271], ["C", 0.6667, 0.1667, 0.2271], ["C", 0.8333, 0.5, 0.2271], ["C", 0.0, 0.8333, 0.2271], ["C", 0.0, 0.3333, 0.2271], ["H", 0.1667, 0.6667, 0.2498], ["H", 0.3333, 0.0, 0.2498], ["H", 0.1667, 0.1667, 0.2498], ["H", 0.3333, 0.5, 0.2498], ["H", 0.5, 0.8333, 0.2498], ["H", 0.5, 0.3333, 0.2498], ["H", 0.6667, 0.6667, 0.2498], ["H", 0.8333, 0.0, 0.2498], ["H", 0.6667, 0.1667, 0.2498], ["H", 0.8333, 0.5, 0.2498], ["H", 0.0, 0.8333, 0.2498], ["H", 0.0, 0.3333, 0.2498], ["Ga", 0.5006, 0.6643, 0.9543], ["Ga", 0.1872, 0.7937, 0.923], ["N", 0.0388, 0.9841, 0.7293], ["O", 0.5731, 0.6712, 0.6629], ["O", 0.9986, 0.7073, 0.9117], ["N", 0.1593, 0.1667, 0.6776], ["O", 0.6405, 0.7308, 0.815], ["O", 0.0094, 0.6154, 0.8132], ["O", 0.847, 0.1562, 0.9642], ["O", 0.9338, 0.978, 0.8212], ["Ga", 0.0905, 0.2846, 0.8838], ["Ga", 0.0241, 0.1755, 0.8254], ["O", 0.3858, 0.2246, 0.8683], ["Ga", 0.9282, 0.5341, 0.847], ["La", 0.4908, 0.5836, 0.7076], ["O", 0.3654, 0.9447, 0.8143], ["Ga", 0.5291, 0.082, 0.9033], ["N", 0.3286, 0.6488, 0.9635], ["N", 0.6525, 0.3215, 0.6192], ["O", 0.5692, 0.487, 0.8595], ["O", 0.5524, 0.0852, 0.8638], ["Ga", 0.9404, 0.7965, 0.8848], ["O", 0.9953, 0.0052, 0.9632], ["O", 0.1815, 0.5899, 0.7663], ["O", 0.7494, 0.0977, 0.7257], ["O", 0.4165, 0.0746, 0.7052], ["O", 0.2072, 0.7619, 0.7161], ["Ga", 0.4608, 0.9873, 0.7797], ["O", 0.0058, 0.0116, 0.6165], ["O", 0.4471, 0.5293, 0.7583], ["N", 0.9608, 0.2732, 0.6696], ["Ga", 0.8864, 0.8146, 0.7458], ["O", 0.0065, 0.586, 0.6669], ["O", 0.0379, 0.2542, 0.7895], ["Ga", 0.1313, 0.3175, 0.6908], ["O", 0.8391, 0.6735, 0.9642], ["O", 0.8254, 0.8306, 0.9079], ["Ga", 0.0345, 0.1238, 0.7583], ["O", 0.1309, 0.3169, 0.6178], ["N", 0.9643, 0.7161, 0.7642], ["O", 0.6941, 0.4965, 0.8002], ["O", 0.8362, 0.9629, 0.768], ["Ga", 0.8695, 0.5418, 0.7845], ["O", 0.5071, 0.8204, 0.7163], ["O", 0.7128, 0.3553, 0.7192], ["O", 0.0784, 0.2921, 0.7341], ["O", 0.6599, 0.0271, 0.9109], ["Ga", 0.0425, 0.1841, 0.9422], ["N", 0.676, 0.8368, 0.9622], ["O", 0.6721, 0.0164, 0.8253], ["Ga", 0.3324, 0.2033, 0.6928], ["O", 0.6788, 0.3373, 0.966], ["O", 0.5017, 0.9945, 0.6151], ["O", 0.1674, 0.3347, 0.9658], ["Ga", 0.4885, 0.3209, 0.6355], ["O", 0.8601, 0.67, 0.8532], ["La", 0.1055, 0.8919, 0.8148], ["Ga", 0.0045, 0.9815, 0.6884], ["N", 0.8445, 0.9736, 0.6669], ["Ga", 0.5864, 0.3271, 0.8692], ["Ga", 0.3587, 0.3796, 0.8529], ["Ga", 0.3985, 0.5664, 0.6432], ["O", 0.1175, 0.1494, 0.9079], ["O", 0.0398, 0.3377, 0.9195], ["Ga", 0.7532, 0.9204, 0.805], ["O", 0.0049, 0.5083, 0.6171], ["O", 0.6435, 0.1284, 0.67], ["O", 0.3784, 0.733, 0.8497], ["Ga", 0.6868, 0.6037, 0.8308], ["Ga", 0.0536, 0.3958, 0.7632], ["N", 0.5019, 0.3452, 0.6753], ["Ga", 0.2327, 0.0825, 0.8892], ["Ga", 0.4772, 0.9225, 0.841], ["O", 0.3398, 0.6694, 0.6166], ["N", 0.8184, 0.6841, 0.6207], ["O", 0.3253, 0.1698, 0.9664], ["La", 0.8219, 0.4672, 0.932], ["O", 0.0521, 0.517, 0.8692], ["N", 0.3244, 0.9955, 0.9123], ["Ga", 0.1333, 0.7622, 0.6818], ["Ga", 0.7955, 0.1064, 0.6852], ["O", 0.6284, 0.2882, 0.9046], ["O", 0.752, 0.3527, 0.8484], ["Ga", 0.7244, 0.2415, 0.7454], ["Ga", 0.2291, 0.0447, 0.744], ["Ga", 0.8411, 0.8296, 0.9457], ["O", 0.2818, 0.9191, 0.7614], ["N", 0.1641, 0.8268, 0.617], ["Ga", 0.9796, 0.151, 0.6395], ["O", 0.2789, 0.4562, 0.8793], ["N", 0.5077, 0.0069, 0.9647], ["Ga", 0.1374, 0.7257, 0.752], ["O", 0.1782, 0.0962, 0.7801], ["O", 0.2382, 0.6574, 0.9135], ["Ga", 0.2455, 0.6108, 0.8757], ["O", 0.5537, 0.8808, 0.7747], ["O", 0.714, 0.7625, 0.729], ["N", 0.253, 0.5033, 0.6718], ["O", 0.4712, 0.4796, 0.6173], ["Ga", 0.6648, 0.1649, 0.6314], ["O", 0.012, 0.5034, 0.9643], ["O", 0.8226, 0.1561, 0.616], ["O", 0.6542, 0.8385, 0.6152], ["Ga", 0.9757, 0.678, 0.6352], ["Ga", 0.6665, 0.0074, 0.9485], ["Ga", 0.0682, 0.4608, 0.6518], ["Ga", 0.3369, 0.8362, 0.6299], ["Ga", 0.7464, 0.7939, 0.6427], ["O", 0.5699, 0.1752, 0.7702], ["Ga", 0.7468, 0.1743, 0.8509], ["O", 0.3262, 0.8277, 0.6676], ["O", 0.3414, 0.2369, 0.7326], ["La", 0.3941, 0.6323, 0.7947], ["Ga", 0.4042, 0.8976, 0.703], ["Ga", 0.1648, 0.9983, 0.6353], ["La", 0.4533, 0.3379, 0.777], ["Ga", 0.5973, 0.2534, 0.6906], ["O", 0.3805, 0.4303, 0.8151], ["O", 0.8746, 0.3812, 0.7682], ["N", 0.059, 0.8689, 0.666], ["O", 0.5136, 0.5085, 0.965], ["Ga", 0.6669, 0.9055, 0.741], ["O", 0.1649, 0.2223, 0.851], ["O", 0.11, 0.9268, 0.8663], ["N", 0.3262, 0.1574, 0.6194], ["Ga", 0.167, 0.5029, 0.9434], ["O", 0.1886, 0.8496, 0.963], ["O", 0.929, 0.2124, 0.8567], ["Ga", 0.3625, 0.0376, 0.9517]]}, "definitions": "The barrier for holes is the channel's valence edge less the insulator's, and that for electrons is the insulator's conduction edge less the channel's. By our own rule, the glass's valence edge passes over one filled level for every 20 anions, which in oxides usually puts it 0.2 to 0.7 eV under the highest, and with nitrogen can put it further. Its conduction edge passes over up to as many empty levels that are spread over fewer than ten atoms.", "run_times": ["r²SCAN and HSE06 on the channel's crystal (8 atoms): 8 s on 16 vCPUs (Intel Xeon).", "melt, quench and vibrations of the glass with PET-MAD, 6 runs (123 atoms): 1,243 to 2,451 s each on 4 vCPUs (AMD EPYC, Intel Xeon).", "r²SCAN relaxation of the glass in the DFT code, 6 runs (123 atoms): 199 to 1,903 s each on 16 vCPUs (AMD EPYC, Intel Xeon).", "levels of the glass in the DFT code, once with HSE06 and twice with dielectric-dependent PBE0, 6 runs (123 atoms): 546 to 1,422 s each on 16 vCPUs (AMD EPYC, Intel Xeon).", "melt and quench of the insulator on the channel with PET-MAD, 10 runs (297 atoms): 758 to 3,439 s each on 16 vCPUs (AMD EPYC, Intel Xeon).", "r²SCAN relaxation of the stack in the DFT code, 10 runs (393 atoms): 201 to 845 s each on 16 vCPUs (AMD EPYC, Intel Xeon)."]}